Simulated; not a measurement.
{"formula": "NbNi15Sb4", "space_group": "P4/mmm", "property": "orbital make-up of the electronic states", "method": {"name": "r²SCAN, with Löwdin's projections of the states", "program": "our DFT code", "known_error": "In our tests on 61 crystals, our DFT code and VASP agreed within 0.05 eV on a centre and 1 point on a share nine times in ten, but another choice of orbitals often changes a share by 10 to 60% of itself, and typically moves a centre by 0.1 eV, or by 0.3 for an early metal's d and 0.7 for a metal's p."}, "notes": ["Our DFT code projects the states on free atoms' orbitals, made orthogonal by Löwdin's method, and our own script averages over energy, so counts and shares are approximate.", "A shell's centre is the mean energy of the middle 80% of its filled states, over all its element's atoms, and its marks are the means around their 10% and 90% points. Its count includes its share of the bonds, so a formally empty shell has one too.", "Energies are from the Fermi level, and states are counted down to −12 eV, or −17 for Nb 4d, Sb 5s and Sb 5p. A shell may have gaps between its marks, so its centre is a mean and needn't be a level. Weight in a distant band can pull a mark far out, and the centre too.", "Densities of states are of both spins, and are converged to about 5%, except beside narrow peaks and in dips. Those at the Fermi level are averaged over about 0.1 eV, so beside a steep edge they take in its tail.", "The rest of the states lies in shells that aren't named, such as most elements' outer s, or in no orbital, as between the atoms. Most metals' empty p shells aren't projected on, so their neighbours' counts and shares take in part of that weight.", "These states are calculated without spin–orbit coupling, which would split Sb 5p."], "caution": "The crystal's structure or ground state is in some doubt; see the notes after the results.", "structure": {"cell": {"a": 3.683, "c": 18.429}, "sites": [["Nb", "1a", 0, 0, 0], ["Ni", "1c", 0.5, 0.5, 0], ["Ni", "2e", 0, 0.5, 0.5], ["Ni", "2h", 0.5, 0.5, 0.1976], ["Ni", "2h", 0.5, 0.5, 0.3997], ["Ni", "4i", 0, 0.5, 0.0955], ["Ni", "4i", 0, 0.5, 0.2988], ["Sb", "2g", 0, 0, 0.1989], ["Sb", "2g", 0, 0, 0.3994]], "relaxed_in": "r²SCAN", "starting_structure": "a calculated one from the Alexandria database"}, "values": {"filled_shells": {"Nb 4d": {"electrons_per_atom": 4.3, "centre_eV": -3.76, "lower_mark_eV": -5.5, "upper_mark_eV": -1.6}, "Ni 3d": {"electrons_per_atom": 8.9, "centre_eV": -2.16, "lower_mark_eV": -4.0, "upper_mark_eV": -0.9}, "Sb 5s": {"electrons_per_atom": 1.6, "centre_eV": -11.11, "lower_mark_eV": -12.8, "upper_mark_eV": -4.8}, "Sb 5p": {"electrons_per_atom": 3.6, "centre_eV": -5.43, "lower_mark_eV": -7.6, "upper_mark_eV": -2.2}}, "states_at_the_fermi_level_per_eV_per_atom": 0.71, "mean_states_per_eV_per_atom_in_ranges_from_the_fermi_level": {"−1.5 to 0 eV": 1.46, "−0.3 to 0 eV": 0.69, "0 to 0.3 eV": 0.76, "0 to 1.5 eV": 0.58}, "shares_at_the_fermi_level_percent": {"Ni 3d": 76, "Sb 5p": 14, "Nb 4d": 4, "Sb 5s": 1, "the rest": 5}, "states_at_the_fermi_level_per_eV_per_atom_of_its_element": {"Nb 4d": 0.55, "Ni 3d": 0.72, "Sb 5s": 0.024, "Sb 5p": 0.51}}, "ground_state": {"method": "r²SCAN", "program": "our DFT code", "energy_above_hull_meV_per_atom": 39, "magnetic_order": "ferromagnetic", "kind_of_order_is_decided_in_this_method": false}, "notes_on_the_results": {"notes": ["Within 1.5 eV of the Fermi level the density of states, per eV and atom and averaged over about 0.1 eV, is highest (3.25) at the lower end of that range. Within 1.5 eV of the Fermi level it is lowest (0.37) at the upper end of that range.", "The remaining notes are on the crystal's structure and ground state.", "The magnetic order is undecided, since the lowest states are too close to rank with confidence. DFT often gives a metal weak moments that the real one lacks, so this one's may not be real."]}, "run_times": {"this_property": ["Our DFT code, r²SCAN single point with density of states (20 atoms, 300 k-points, 1,296-point k-mesh for the density of states, spin-polarised): 4.0 min on 16 vCPUs (Intel Xeon)."]}}